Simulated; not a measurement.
{"series": "Loss of NHtBu from Se(NHtBu)Z as a radical, in the gas", "what_changes": "the ligand Z, which stays", "about": "These values are gathered from the members' own records, and the series may have further members that aren't given here. A pair of members is compared in the methods that have both. The methods disagree on it if two put it in opposite orders, each by more than any stated margin, and it's otherwise too close to tell if one is within that margin. Signs are counted likewise. A percentage is null where the mean size is within the margin. Agreement between methods doesn't show that they're right.", "quantities": [{"quantity": "the reaction's enthalpy at 298 K, in kJ/mol", "methods_and_checks": ["Single points, in Gaussian bases, on PBE0-D3(BJ) structures, with shared vibrational and spin–orbit terms. CCSD(T) is in a triple-zeta basis, with MP2's correction to quadruple zeta. A member may never have been made. The check that follows covers only the members that are marked as within it. On 36 measured main-group bond enthalpies (nearly all to H, halogens or alkyls, and none of them to Ga or In), ωB97M-V is off by a mean of 10 kJ/mol (3.1%), and passes the marks that were set beforehand."], "members": [{"member": "SeH(NHtBu) (Z = H)", "ωB97M-V": 218.6, "PBE0-D3(BJ)": 218.5, "r²SCAN-D4": 205.2, "ωB97M(2)": 229.7, "CCSD(T)": 222.5}, {"member": "SeMe(NHtBu) (Z = Me)", "ωB97M-V": 222.3, "PBE0-D3(BJ)": 220.0, "r²SCAN-D4": 207.9, "ωB97M(2)": 234.3, "CCSD(T)": 228.4}, {"member": "SeCl(NHtBu) (Z = Cl)", "ωB97M-V": 246.2, "PBE0-D3(BJ)": 247.7, "r²SCAN-D4": 238.6, "ωB97M(2)": 258.2, "CCSD(T)": 250.6}, {"member": "Se(NHtBu)2 (Z = NHtBu, tert-butylamido)", "ωB97M-V": 205.4, "PBE0-D3(BJ)": 198.5, "r²SCAN-D4": 184.6, "ωB97M(2)": 214.1, "CCSD(T)": 209.6}], "agreement": {"margin": 4.0, "all methods": {"on_each_member's_sign": {"agree": 4, "disagree": 0}, "on_each_pair's_order": {"agree": 5, "disagree": 0, "too_close_to_tell": 1}}, "PBE0-D3(BJ) against ωB97M-V": {"on_each_member's_sign": {"agree": 4, "disagree": 0}, "on_each_pair's_order": {"agree": 5, "disagree": 0, "too_close_to_tell": 1}, "mean_difference": -1.95, "mean_absolute_difference_as_percent_of_the_mean_size": 1.2, "mean_absolute_difference_in_changes_between_members_as_percent_of_their_mean_size": 21.7}, "r²SCAN-D4 against ωB97M-V": {"on_each_member's_sign": {"agree": 4, "disagree": 0}, "on_each_pair's_order": {"agree": 5, "disagree": 0, "too_close_to_tell": 1}, "mean_difference": -14.1, "mean_absolute_difference_as_percent_of_the_mean_size": 6.3, "mean_absolute_difference_in_changes_between_members_as_percent_of_their_mean_size": 32.2}, "ωB97M(2) against ωB97M-V": {"on_each_member's_sign": {"agree": 4, "disagree": 0}, "on_each_pair's_order": {"agree": 5, "disagree": 0, "too_close_to_tell": 1}, "mean_difference": 10.9, "mean_absolute_difference_as_percent_of_the_mean_size": 4.9, "mean_absolute_difference_in_changes_between_members_as_percent_of_their_mean_size": 8.6}, "CCSD(T) against ωB97M-V": {"on_each_member's_sign": {"agree": 4, "disagree": 0}, "on_each_pair's_order": {"agree": 5, "disagree": 0, "too_close_to_tell": 1}, "mean_difference": 4.65, "mean_absolute_difference_as_percent_of_the_mean_size": 2.1, "mean_absolute_difference_in_changes_between_members_as_percent_of_their_mean_size": 5.4}}}, {"quantity": "the length of the bond that breaks, in Å", "methods_and_checks": ["Relaxed in PBE0-D3(BJ), in the DFT code. On 33 measured gas-phase bond lengths, PBE0-D3(BJ) is off by a mean of 0.009 Å (0.5%), and passes the marks that were set beforehand."], "members": [{"member": "SeH(NHtBu) (Z = H)", "PBE0-D3(BJ)": 1.836}, {"member": "SeMe(NHtBu) (Z = Me)", "PBE0-D3(BJ)": 1.851}, {"member": "SeCl(NHtBu) (Z = Cl)", "PBE0-D3(BJ)": 1.769}, {"member": "Se(NHtBu)2 (Z = NHtBu, tert-butylamido)", "PBE0-D3(BJ)": 1.829}]}]}